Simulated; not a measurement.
{"formula": "Y2RhGa6", "space_group": "P-3m1", "property": "Bader charges", "method": {"name": "r²SCAN, with Bader's analysis of the density", "program": "our DFT code", "known_error": "In our tests on over 100 crystals, our DFT code's and VASP's mean charges of an element differed by 0.01 e in the median, and by about 0.3 e at most, in perchlorates, where our DFT code's match a calculation with all the electrons."}, "notes": ["A Bader charge is not an oxidation state: in a salt it's usually smaller, and in an alloy it also counts how the atoms share the space.", "Our own script averages the atoms' charges, and gives any maximum of the density on a bond between two like atoms of a non-metal or metalloid to those atoms.", "Electrons between the atoms, as in an electride, count as an atom's unless the density has a maximum there."], "values": {"mean_charges_e": {"Y": 1.6, "Rh": -1.03, "Ga": -0.36}, "mean_basin_volumes_Å3": {"Y": 15.9, "Rh": 20.7, "Ga": 18.6}}, "structure": {"cell": {"a": 5.765, "c": 5.7}, "sites": [["Y", "2d", "1/3", "2/3", 0.1476], ["Rh", "1a", 0, 0, 0], ["Ga", "6i", 0.1752, 0.8248, 0.6791]], "relaxed_in": "r²SCAN", "starting_structure": "a calculated one from the Alexandria database"}, "ground_state": {"method": "r²SCAN", "program": "our DFT code", "energy_above_hull_meV_per_atom": 102, "magnetic_order": "none"}, "run_times": {"this_property": ["Our DFT code, r²SCAN single point with Bader charges (9 atoms, 675 k-points): 29 s on 4 vCPUs (AMD EPYC)."]}}